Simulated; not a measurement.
{"formula": "Tl2TiCl5", "space_group": "Pmmm", "property": "relaxed structure and formation energy", "method": {"name": "r²SCAN+U+rVV10 (U = 1.4 eV on Ti)", "program": "our DFT code", "known_error": "On oxides and halides with a U in our tests, it missed measured formation enthalpies by 0.03 eV per atom and volumes by 2% on average. Its competing phases and elements may have used any of our builds. Put on one zero, their energies agreed within 0.13 meV per atom in nine of ten, but about one magnetic run in fifty ended in another state."}, "notes": ["A learned potential took the relaxation's first steps, and DFT finished it. No distortion of lower symmetry was looked for, except any that an order of spins or orbitals brings, so the crystal may be unstable against one.", "The values with spin–orbit coupling rest on a further run, with no atom moved and the spins started along c. All the others leave it out. In our tests on six compounds, our DFT code and VASP differed by 0.01 eV per atom on average in the coupling's effect on the formation energy.", "The hull is built from a list of measured and predicted phases of these elements, in the same method. Most of those were relaxed by a learned potential and then loosely by DFT, which in a few left the potential's cell as it was.", "The energies of the metals with a U, and of O₂, F₂ and Cl₂, each have a shift that is fitted to measured formation enthalpies.", "A label such as Tl1 counts that element's sites, in the structure's order.", "The formation energy is relative to hcp Tl, Ti's fitted energy and Cl₂'s fitted energy.", "Our list of phases has no other structure of this formula, so none was compared.", "Its gap is called direct or indirect in the zone of the magnetic cell, which is twice as large as the crystal's primitive cell and folds its bands.", "In our tests on five chlorides and bromides, the gap in r²SCAN with a U was up to 1.5 eV too narrow.", "r²SCAN+U+rVV10 can choose the wrong magnetic order, or give one to a crystal that really has none.", "A U can give moments to a compound with one d electron that really has none, as it does the metal SrVO₃, and VO₂, whose ions really pair.", "With a U, an order of the d orbitals can distort a crystal far more than it really does."], "caution": "Some of these results are doubtful; see the notes after them.", "values": {"formation_energy_eV_per_atom": -1.523, "energy_above_hull_meV_per_atom": 35, "band_gap_eV": 1.7, "gap_is_direct": false, "least_direct_gap_eV": 1.72, "density_g_per_cm3": 4.55, "volume_Å3_per_atom": 28.92, "magnetic_order": "antiferromagnetic", "kind_of_order_is_decided_in_this_method": true, "net_moment_μB_per_formula_unit": 0.0, "formation_energy_with_spin_orbit_eV_per_atom": -1.474, "band_gap_with_spin_orbit_eV": 1.7, "dimensions_of_bonding": 3, "is_polar": false, "nearest_neighbours_Å": {"Ti–Cl": 2.41, "Tl–Cl": 3.43}, "neighbours": {"Tl1": "10 Cl (8 at 3.43 and 2 at 3.48 Å)", "Tl2": "10 Cl (8 at 3.44 and 2 at 3.45 Å)", "Ti": "6 Cl at 2.41 Å [TiCl₆ octahedron]", "Cl1": "2 Ti at 2.41 Å (180° apart) and 4 Tl (2 at 3.45 and 2 at 3.48 Å)", "Cl2": "1 Ti at 2.41 Å and 4 Tl (2 at 3.43 and 2 at 3.44 Å)"}, "lowest_mixture_of_other_formulas": [{"formula": "Tl3Ti2Cl9", "space_group": "Cmc2_1", "share_of_atoms": 0.875, "formation_energy_eV_per_atom": -1.616, "structure_is_by_analogy": true}, {"formula": "TlCl", "space_group": "Pm-3m", "share_of_atoms": 0.125, "formation_energy_eV_per_atom": -1.158, "structure_is_from": "the Materials Project"}], "energy_above_that_mixture_meV_per_atom": 35}, "structure": {"cell": {"a": 4.826, "b": 6.893, "c": 6.955}, "sites": [["Tl", "1a", 0, 0, 0], ["Tl", "1g", 0, 0.5, 0.5], ["Ti", "1d", 0.5, 0, 0.5], ["Cl", "1c", 0, 0, 0.5], ["Cl", "4v", 0.5, 0.2448, 0.2533]], "relaxed_in": "r²SCAN+U+rVV10 (U = 1.4 eV on Ti)", "before_relaxation": {"source": "a calculated one, made by putting other elements into a structure from the Materials Project or the Crystallography Open Database and relaxing it with the learned potential PET-OMat", "space_group": "P4/mmm", "cell": {"a": 7.268, "c": 4.781}, "sites": [["Tl", "2e", 0, 0.5, 0.5], ["Ti", "1a", 0, 0, 0], ["Cl", "1b", 0, 0, 0.5], ["Cl", "4j", 0.2359, 0.2359, 0]]}}, "notes_on_the_results": {"notes": ["The crystal's structure is within 0.1 Å of space group P4/mmm.", "The crystal's relaxation began in space group P4/mmm with 8 atoms in the primitive cell, and didn't keep that symmetry.", "Through its 10 Cl, each Tl shares faces with 6 Tl and 4 Ti, and corners with 10 Tl. Through its 6 Cl, Ti shares faces with 8 Tl, and corners with 2 Ti (Ti–Cl–Ti 180°).", "Occupations of the d shells' natural orbitals, out of 1 for each spin, with U = 1.4 eV on Ti: Ti, majority 0.99, 0.29, 0.22, 0.11 × 2 and minority 0.25, 0.20, 0.10, 0.09, 0.07.", "The electrons with a U may settle in several states, and this is the lowest that a search found in this cell. The orbitals with a U have less symmetry than the starting structure, and the atoms were free to follow."]}, "run_times": {"relaxation_and_ground_state": ["Our DFT code, r²SCAN+U+rVV10 single point, 21 runs: from 4 s (8 atoms, 24 k-points, light settings) to 17 s (8 atoms, 48 k-points, spin-polarised) on 4 vCPUs (Intel Xeon), summing to 3.8 min.", "Our DFT code, r²SCAN+U+rVV10 search for the lowest filling of the orbitals, 3 runs (spin-polarised, light settings): from 17 s (16 atoms, 2×2×2 k-mesh) to 95 s (8 atoms, 12 k-points) on 4 vCPUs (Intel Xeon), summing to 2.6 min.", "Our DFT code, r²SCAN+U+rVV10 relaxation (8 atoms, 48 k-points, spin-polarised, 6 steps): 31 s on 4 vCPUs (Intel Xeon).", "Our DFT code, r²SCAN+U+rVV10 relaxation, 5 runs (spin-polarised): from 5 s (8 atoms, 160 k-points, 2 steps) to 17 s (8 atoms, 210 k-points, 2 steps) on 16 vCPUs, summing to 50 s.", "Our DFT code, r²SCAN+U+rVV10 single point with band energies, 3 runs (16 atoms, spin-polarised): from 12 s (16 k-points, bands at 10 k-points) to 20 s (105 k-points, bands at 51 k-points) on 16 vCPUs (Intel Xeon), summing to 45 s.", "Our DFT code, r²SCAN+U+rVV10+SOC single point with band energies (16 atoms, 16 k-points, bands at 10 k-points): 27 s on 16 vCPUs (Intel Xeon).", "Together these used 60 vCPU-minutes."]}}